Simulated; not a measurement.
{"series": "surface segregation, as the dopant changes (its sublattice: cation sites; crystal: GaAs; face: (001)-c(4×4)β; cover: none; strain: strained by +3.0% in its plane)", "what_changes": "the dopant", "about": "These values are gathered from the members' own records, and the series may have further members that aren't given here. A pair of members is compared in the methods that have both. The methods disagree on it if two put it in opposite orders, each by more than any stated margin, and it's otherwise too close to tell if one is within that margin. Signs are counted likewise. A percentage is null where the mean size is within the margin. Agreement between methods doesn't show that they're right.", "quantities": [{"quantity": "the segregation energy from a deep layer to the lowest site in the outermost layer of the atoms that it replaces, with any cover left in place, in eV", "methods_and_checks": ["Plane-wave PAW DFT on slabs in the DFT code, with no zero-point terms. The structures were relaxed with r²SCAN+rVV10, and any other method is a single point on those. This sort of step missed our check against measurements. Against 6 measured segregation enthalpies on Si(001) and Ge(001), r²SCAN+rVV10 was off by 0.29 eV on average (53% of their mean size), and too low in 4. On the same structures the error was 0.30 eV (53%) in HSE06-D3(BJ), 0.26 eV (47%) in rev-vdW-DF2, 0.28 eV (51%) in RPBE. Of 9 differences over 0.3 eV between those cases, r²SCAN+rVV10 had the right sign in 8, and was off by 0.39 eV (72%) on average. The references are all one laboratory's, from growth that may not have reached equilibrium, and no compound was checked. RPBE has no dispersion term, so can put a state that dispersion binds, as it does a large adsorbed molecule, far too high. The methods' agreement is therefore also counted without it. "], "members": [{"member": "Al", "r²SCAN+rVV10": 0.02, "HSE06-D3(BJ)": 0.03, "rev-vdW-DF2": 0.05, "RPBE": 0.06, "ωB97M-V": 0.02}, {"member": "In", "r²SCAN+rVV10": -0.26, "HSE06-D3(BJ)": -0.26, "rev-vdW-DF2": -0.22, "RPBE": -0.23, "ωB97M-V": -0.27}, {"member": "Si", "r²SCAN+rVV10": -0.71, "HSE06-D3(BJ)": -0.78, "rev-vdW-DF2": -0.53, "RPBE": -0.57}, {"member": "Zn", "note": "Its own record lists a doubt. The program warned of one of its states in HSE06-D3(BJ).", "r²SCAN+rVV10": -0.35, "HSE06-D3(BJ)": -0.55, "rev-vdW-DF2": -0.18, "RPBE": -0.25}], "agreement": {"margin": 0.03, "all methods but RPBE": {"on_each_member's_sign": {"agree": 3, "disagree": 0, "too_close_to_tell": 1}, "on_each_pair's_order": {"agree": 5, "disagree": 1}}, "all methods": {"on_each_member's_sign": {"agree": 3, "disagree": 0, "too_close_to_tell": 1}, "on_each_pair's_order": {"agree": 5, "disagree": 1}}, "HSE06-D3(BJ) against r²SCAN+rVV10": {"on_each_member's_sign": {"agree": 3, "disagree": 0, "too_close_to_tell": 1}, "on_each_pair's_order": {"agree": 6, "disagree": 0}, "mean_difference": -0.065, "mean_absolute_difference_as_percent_of_the_mean_size": 20.9, "mean_absolute_difference_in_changes_between_members_as_percent_of_their_mean_size": 30.7}, "rev-vdW-DF2 against r²SCAN+rVV10": {"on_each_member's_sign": {"agree": 3, "disagree": 0, "too_close_to_tell": 1}, "on_each_pair's_order": {"agree": 5, "disagree": 1}, "mean_difference": 0.105, "mean_absolute_difference_as_percent_of_the_mean_size": 31.3, "mean_absolute_difference_in_changes_between_members_as_percent_of_their_mean_size": 25.4}, "ωB97M-V against r²SCAN+rVV10": {"on_each_member's_sign": {"agree": 1, "disagree": 0, "too_close_to_tell": 1}, "on_each_pair's_order": {"agree": 1, "disagree": 0}, "mean_difference": -0.005, "mean_absolute_difference_as_percent_of_the_mean_size": 3.6, "mean_absolute_difference_in_changes_between_members_as_percent_of_their_mean_size": 3.6}, "RPBE against r²SCAN+rVV10": {"on_each_member's_sign": {"agree": 3, "disagree": 0, "too_close_to_tell": 1}, "on_each_pair's_order": {"agree": 5, "disagree": 0, "too_close_to_tell": 1}, "mean_difference": 0.0775, "mean_absolute_difference_as_percent_of_the_mean_size": 23.1, "mean_absolute_difference_in_changes_between_members_as_percent_of_their_mean_size": 17.1}}}, {"quantity": "the segregation energy from a deep layer to the lowest site in the second outermost layer of the atoms that it replaces, with any cover left in place, in eV", "methods_and_checks": ["Plane-wave PAW DFT on slabs in the DFT code, with no zero-point terms. The structures were relaxed with r²SCAN+rVV10, and any other method is a single point on those. This sort of step missed our check against measurements. Against 6 measured segregation enthalpies on Si(001) and Ge(001), r²SCAN+rVV10 was off by 0.29 eV on average (53% of their mean size), and too low in 4. On the same structures the error was 0.30 eV (53%) in HSE06-D3(BJ), 0.26 eV (47%) in rev-vdW-DF2, 0.28 eV (51%) in RPBE. Of 9 differences over 0.3 eV between those cases, r²SCAN+rVV10 had the right sign in 8, and was off by 0.39 eV (72%) on average. The references are all one laboratory's, from growth that may not have reached equilibrium, and no compound was checked. RPBE has no dispersion term, so can put a state that dispersion binds, as it does a large adsorbed molecule, far too high. The methods' agreement is therefore also counted without it. "], "members": [{"member": "Al", "r²SCAN+rVV10": -0.01, "HSE06-D3(BJ)": -0.01, "rev-vdW-DF2": 0.0, "RPBE": 0.0, "ωB97M-V": -0.02}, {"member": "In", "r²SCAN+rVV10": -0.06, "HSE06-D3(BJ)": -0.05, "rev-vdW-DF2": -0.04, "RPBE": -0.04, "ωB97M-V": -0.06}, {"member": "Si", "r²SCAN+rVV10": -0.2, "HSE06-D3(BJ)": -0.23, "rev-vdW-DF2": -0.11, "RPBE": -0.14}, {"member": "Zn", "note": "Its own record lists a doubt. The program warned of one of its states in HSE06-D3(BJ).", "r²SCAN+rVV10": -0.1, "HSE06-D3(BJ)": -0.15, "rev-vdW-DF2": -0.06, "RPBE": -0.06}], "agreement": {"margin": 0.03, "all methods but RPBE": {"on_each_member's_sign": {"agree": 3, "disagree": 0, "too_close_to_tell": 1}, "on_each_pair's_order": {"agree": 5, "disagree": 0, "too_close_to_tell": 1}}, "all methods": {"on_each_member's_sign": {"agree": 3, "disagree": 0, "too_close_to_tell": 1}, "on_each_pair's_order": {"agree": 5, "disagree": 0, "too_close_to_tell": 1}}, "HSE06-D3(BJ) against r²SCAN+rVV10": {"on_each_member's_sign": {"agree": 3, "disagree": 0, "too_close_to_tell": 1}, "on_each_pair's_order": {"agree": 6, "disagree": 0}, "mean_difference": -0.0175, "mean_absolute_difference_as_percent_of_the_mean_size": 24.3, "mean_absolute_difference_in_changes_between_members_as_percent_of_their_mean_size": 34.4}, "rev-vdW-DF2 against r²SCAN+rVV10": {"on_each_member's_sign": {"agree": 3, "disagree": 0, "too_close_to_tell": 1}, "on_each_pair's_order": {"agree": 5, "disagree": 0, "too_close_to_tell": 1}, "mean_difference": 0.04, "mean_absolute_difference_as_percent_of_the_mean_size": 43.2, "mean_absolute_difference_in_changes_between_members_as_percent_of_their_mean_size": 42.6}, "ωB97M-V against r²SCAN+rVV10": {"on_each_member's_sign": {"agree": 1, "disagree": 0, "too_close_to_tell": 1}, "on_each_pair's_order": {"agree": 1, "disagree": 0}, "mean_difference": -0.005, "mean_absolute_difference_as_percent_of_the_mean_size": 14.3, "mean_absolute_difference_in_changes_between_members_as_percent_of_their_mean_size": 20.0}, "RPBE against r²SCAN+rVV10": {"on_each_member's_sign": {"agree": 3, "disagree": 0, "too_close_to_tell": 1}, "on_each_pair's_order": {"agree": 5, "disagree": 0, "too_close_to_tell": 1}, "mean_difference": 0.0325, "mean_absolute_difference_as_percent_of_the_mean_size": 35.1, "mean_absolute_difference_in_changes_between_members_as_percent_of_their_mean_size": 27.9}}}]}